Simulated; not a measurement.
{"material": "amorphous Hf₀.₆Pr₀.₄O₁.₃₁N₀.₃₃ on monolayer MoSe₂", "family": "amorphous insulators on monolayer channels", "design": {"channel": "MoSe2", "host": "Hf", "guest": "Pr", "share": 0.4, "nitrogen": 0.2}, "what": "one periodic stack of amorphous Hf₀.₆Pr₀.₄O₁.₃₁N₀.₃₃ and monolayer MoSe₂, with two interfaces", "formula": "Hf27Mo12Pr18H8N16O61Se24", "method": "A stack is periodic, with one perfect trigonal prismatic sheet of 12 formula units between the two faces of a film of the insulator. The film was melted and quenched alone by the learned potential PET-MAD, with every mass set to 25 u, and four hydrogens on each face, which extra anions balance (two H₂O in an oxide). Restraints kept it within 21 Å, the anions apart, and each hydrogen on an anion near its face. That potential, with D3's dispersion, laid the sheet on the film and set the stack's height. Then r²SCAN+rVV10 relaxed its atoms for up to about eight steps at Γ, and r²SCAN at one other k-point lined up the sheet and the film's middle by the potentials at their atoms. The insulator's edges are medians over 6 cells of the glass alone, which PET-MAD quenched and r²SCAN relaxed. They are from PBE0 with 1/ε∞ of exact exchange, in one snapshot of PET-MAD's zero-point and 300 K vibrations. The sheet is cut from the 2H crystal, as r²SCAN+rVV10 relaxes that. Its edges are the free sheet's in HSE06, each moved as spin–orbit coupling moves r²SCAN's. The code is our DFT code, but for the crystal, the spin–orbit shifts and the glass's ε∞, which are VASP's.", "check_against_measurements": {"summary": "This method failed its check, against 20 barriers for holes by photoemission on MoS₂ and WS₂ of one or more layers. A change of insulator was 1.31 eV off (root mean square), where 0.5 was allowed and predicting no change gives 1.28. The values were 1.0 eV off, and the worst, one each of TiO₂ and ZnO, 2.5 eV. Three changes of channel on silica were 0.95 eV off, against 0.57. Six conduction edges by internal photoemission were from 0.4 eV too low to 1.4 eV too high. These figures are from before hydrogen was tethered to the anions in the melt. The channel's gap, which the barrier for electrons subtracts, is unchecked, as are the density, the permittivity and the bonds.", "properties": {}}, "known_limit": "Where our DFT code holds a lanthanide's 4f shell in the core, it uses pslibrary's PAW files with an added f projector. That projector was set by agreement with VASP, so a repeat in VASP isn't wholly independent.", "caveats": ["The barriers rest on the dipoles of the film's faces, which the potential and the assumed amount of hydrogen set, and the standard errors leave that out. The potential feels no long-range field, and nothing keeps a film unpolarised. So a stack's barriers are for the film's middle, between faces whose own can differ by 2 eV. An insulator that is grown on a sheet may meet it quite differently, and its screening of the sheet's gap isn't included.", "A stack has a gap if r²SCAN gives it over 0.3 eV at its one k-point. The others are averaged in, and the mean is unsound if they are the majority.", "The learned potential treated Pr as La. DFT has Pr with its 4f shell in the core, so the edges leave out any 4f levels.", "By our own rule, a cell is partly crystallised if its cations' strongest Bragg peak is over half a perfect crystal's. Glassy ones have 0.15 to 0.4 of it, and some lie between.", "The hybrid's gaps of these glasses can miss those of real films by about 2 eV either way. Silica's is 9.9 eV against a measured 8.9 (Afanas'ev and Stesmans, 2000).", "The quick quench leaves defects in some films, such as molecules of water, or silicon with under four anions."], "this_stack": {"electron_barrier_ev": 2.32, "hole_barrier_ev": 0.272, "r2scan_gap_at_one_k_point_ev": 1.099}, "mean_of_all_stacks": {"electron_barrier_ev": 2.563, "hole_barrier_ev": 0.029, "percent_with_a_gap": 93.75}, "partly_crystallised": false, "strongest_bragg_peak_of_the_cations": 0.218, "closest_pair_across_without_hydrogen": {"atoms": "Se–O", "angstrom": 2.97}, "hydrogens_on_no_anion": 0, "oxygens_with_two_or_more_hydrogens": 0, "quench_ps": 13.8, "structure_from_learned_potential": {"lattice_angstrom": [[11.46, 0.0, 0.0], [-5.73, 9.924, 0.0], [0.0, 0.0, 25.203]], "sites_fractional": [["Mo", 0.1989, 0.689, 0.0644], ["Se", 0.8664, 0.3561, 0.9975], ["Se", 0.8666, 0.3567, 0.1278], ["Mo", 0.3686, 0.0218, 0.0664], ["Se", 0.0332, 0.6891, 0.9978], ["Se", 0.0302, 0.6879, 0.1295], ["Mo", 0.1998, 0.1912, 0.066], ["Se", 0.864, 0.8544, 0.9981], ["Se", 0.865, 0.857, 0.128], ["Mo", 0.3651, 0.5225, 0.0648], ["Se", 0.0354, 0.1898, 0.9979], ["Se", 0.0302, 0.1891, 0.1297], ["Mo", 0.5301, 0.8543, 0.0634], ["Se", 0.1999, 0.5228, 0.9983], ["Se", 0.1978, 0.5221, 0.1299], ["Mo", 0.5318, 0.3562, 0.0646], ["Se", 0.2054, 0.0266, 0.0026], ["Se", 0.1986, 0.0208, 0.1312], ["Mo", 0.6975, 0.6878, 0.0632], ["Se", 0.3644, 0.3551, 0.9992], ["Se", 0.3663, 0.358, 0.1312], ["Mo", 0.8665, 0.0241, 0.0625], ["Se", 0.53, 0.6873, 0.9978], ["Se", 0.5341, 0.6903, 0.1289], ["Mo", 0.6987, 0.1897, 0.0627], ["Se", 0.3647, 0.8565, 0.9987], ["Se", 0.3659, 0.8529, 0.1314], ["Mo", 0.865, 0.5232, 0.0632], ["Se", 0.5302, 0.1884, 0.9987], ["Se", 0.5359, 0.1919, 0.1298], ["Mo", 0.0326, 0.8552, 0.0641], ["Se", 0.6966, 0.5201, 0.9977], ["Se", 0.6994, 0.5234, 0.1291], ["Mo", 0.034, 0.3559, 0.0634], ["Se", 0.6977, 0.022, 0.9971], ["Se", 0.6973, 0.0218, 0.127], ["O", 0.0986, 0.3612, 0.2618], ["O", 0.8772, 0.0353, 0.8777], ["N", 0.4933, 0.1359, 0.2658], ["Hf", 0.1508, 0.025, 0.5286], ["Pr", 0.5019, 0.228, 0.6014], ["Pr", 0.1585, 0.9747, 0.6698], ["N", 0.7399, 0.3847, 0.3979], ["O", 0.0084, 0.3884, 0.7299], ["Hf", 0.341, 0.8526, 0.6041], ["Hf", 0.5926, 0.6355, 0.2756], ["Pr", 0.9627, 0.608, 0.8224], ["O", 0.8355, 0.5043, 0.7525], ["O", 0.3167, 0.0518, 0.7672], ["Hf", 0.298, 0.4044, 0.2761], ["Hf", 0.229, 0.3604, 0.5703], ["Hf", 0.8589, 0.8527, 0.8669], ["O", 0.4121, 0.8874, 0.337], ["N", 0.752, 0.1407, 0.331], ["O", 0.1653, 0.2869, 0.7535], ["O", 0.3192, 0.1039, 0.4757], ["O", 0.3515, 0.2108, 0.6793], ["O", 0.456, 0.3627, 0.4126], ["O", 0.2022, 0.3204, 0.4549], ["Pr", 0.7455, 0.579, 0.6744], ["O", 0.1809, 0.6754, 0.2749], ["N", 0.5323, 0.8764, 0.7432], ["Hf", 0.8384, 0.2808, 0.3937], ["O", 0.1528, 0.8168, 0.8298], ["N", 0.1884, 0.3687, 0.6479], ["Hf", 0.3556, 0.4028, 0.6977], ["N", 0.0571, 0.9213, 0.9004], ["Pr", 0.964, 0.6392, 0.4077], ["N", 0.3339, 0.5464, 0.3386], ["O", 0.0949, 0.4038, 0.5289], ["Hf", 0.8121, 0.3484, 0.7061], ["O", 0.1426, 0.8307, 0.3678], ["Pr", 0.1532, 0.5831, 0.6688], ["O", 0.5238, 0.0244, 0.6355], ["Hf", 0.0085, 0.2082, 0.4851], ["N", 0.9692, 0.9288, 0.7969], ["O", 0.1521, 0.7009, 0.463], ["Pr", 0.6179, 0.3668, 0.4734], ["O", 0.5777, 0.7968, 0.3103], ["O", 0.3661, 0.5619, 0.5487], ["N", 0.0972, 0.1591, 0.5538], ["O", 0.8496, 0.7606, 0.4461], ["O", 0.3353, 0.1119, 0.3635], ["O", 0.9308, 0.8045, 0.689], ["N", 0.6333, 0.3336, 0.6752], ["Hf", 0.5213, 0.7202, 0.6968], ["Hf", 0.16, 0.9973, 0.8228], ["Pr", 0.6438, 0.0388, 0.504], ["O", 0.329, 0.5215, 0.8508], ["O", 0.9144, 0.4819, 0.6463], ["Pr", 0.9827, 0.1284, 0.3074], ["Pr", 0.7167, 0.1853, 0.2406], ["Hf", 0.4941, 0.231, 0.7337], ["Pr", 0.5431, 0.6277, 0.414], ["O", 0.7108, 0.5335, 0.5803], ["N", 0.9817, 0.8599, 0.556], ["O", 0.8614, 0.5517, 0.4946], ["Hf", 0.8825, 0.9415, 0.4206], ["Pr", 0.5635, 0.3282, 0.3331], ["O", 0.4827, 0.4229, 0.2722], ["O", 0.0763, 0.0487, 0.4538], ["O", 0.9443, 0.1548, 0.4061], ["Hf", 0.6445, 0.0309, 0.695], ["Hf", 0.0378, 0.483, 0.288], ["N", 0.1731, 0.6685, 0.5823], ["O", 0.8409, 0.0238, 0.5026], ["O", 0.1564, 0.618, 0.7757], ["O", 1.0, 0.0521, 0.6731], ["O", 0.4057, 0.7392, 0.6422], ["O", 0.4861, 0.3866, 0.7613], ["O", 0.6511, 0.7839, 0.8665], ["O", 0.2075, 0.2848, 0.3519], ["O", 0.6939, 0.7586, 0.5617], ["O", 0.6454, 0.1755, 0.7456], ["O", 0.1721, 0.1661, 0.8474], ["Pr", 0.9048, 0.4318, 0.5557], ["Pr", 0.3289, 0.8425, 0.7705], ["Hf", 0.1864, 0.463, 0.7893], ["O", 0.7946, 0.6564, 0.85], ["O", 0.9307, 0.9352, 0.3482], ["O", 0.278, 0.0036, 0.5875], ["O", 0.716, 0.9021, 0.6689], ["Hf", 0.5376, 0.5643, 0.5711], ["Hf", 0.6097, 0.9616, 0.3593], ["O", 0.8332, 0.196, 0.6629], ["Hf", 0.0194, 0.2326, 0.6948], ["Hf", 0.2546, 0.645, 0.5141], ["N", 0.3718, 0.5621, 0.7428], ["N", 0.5151, 0.547, 0.6534], ["Pr", 0.3137, 0.913, 0.4263], ["Hf", 0.0014, 0.1591, 0.8249], ["O", 0.2427, 0.8299, 0.681], ["Pr", 0.2677, 0.9673, 0.2942], ["N", 0.0248, 0.4441, 0.3692], ["O", 0.861, 0.2641, 0.4757], ["O", 0.4049, 0.3534, 0.5634], ["O", 0.6469, 0.5924, 0.3443], ["Hf", 0.1988, 0.4442, 0.3956], ["Pr", 0.5537, 0.5802, 0.8148], ["Hf", 0.3683, 0.703, 0.2923], ["O", 0.2037, 0.1767, 0.2575], ["O", 0.8516, 0.4072, 0.2659], ["O", 0.5673, 0.0463, 0.4239], ["Hf", 0.8538, 0.9028, 0.7278], ["O", 0.6582, 0.2372, 0.5397], ["O", 0.0398, 0.3455, 0.8401], ["O", 0.3222, 0.5995, 0.4421], ["O", 0.609, 0.5643, 0.4911], ["O", 0.6778, 0.8799, 0.415], ["N", 0.4049, 0.5946, 0.2393], ["O", 0.8278, 0.0526, 0.2362], ["O", 0.7547, 0.7153, 0.2311], ["Hf", 0.8176, 0.6939, 0.5233], ["Pr", 0.8659, 0.9666, 0.5913], ["Hf", 0.271, 0.2019, 0.4155], ["O", 0.6845, 0.7174, 0.743], ["O", 0.4066, 0.8472, 0.5255], ["O", 0.8843, 0.0947, 0.7553], ["H", 0.8397, 0.7303, 0.2449], ["H", 0.8194, 0.9879, 0.2098], ["H", 0.4675, 0.1806, 0.236], ["H", 0.1948, 0.1614, 0.2196], ["H", 0.0822, 0.8611, 0.9211], ["H", 0.0779, 0.0024, 0.9233], ["H", 0.6317, 0.8557, 0.8711], ["H", 0.2932, 0.4863, 0.8854]]}, "structure_after_r2scan": {"lattice_angstrom": [[11.46, 0.0, 0.0], [-5.73, 9.924, 0.0], [0.0, 0.0, 25.203]], "sites_fractional": [["Mo", 0.2066, 0.6847, 0.0651], ["Se", 0.8752, 0.3526, 0.9977], ["Se", 0.8751, 0.3519, 0.1294], ["Mo", 0.3766, 0.0182, 0.0663], ["Se", 0.0405, 0.6849, 0.9986], ["Se", 0.0388, 0.6846, 0.1306], ["Mo", 0.2076, 0.1866, 0.0658], ["Se", 0.8705, 0.85, 0.9988], ["Se", 0.8738, 0.854, 0.1294], ["Mo", 0.3739, 0.5194, 0.0655], ["Se", 0.0428, 0.1858, 0.9979], ["Se", 0.0389, 0.1848, 0.1306], ["Mo", 0.5388, 0.8498, 0.064], ["Se", 0.2084, 0.5195, 0.9987], ["Se", 0.2068, 0.5182, 0.1315], ["Mo", 0.5404, 0.3524, 0.0648], ["Se", 0.2133, 0.0218, 0.0018], ["Se", 0.2072, 0.0173, 0.1317], ["Mo", 0.7057, 0.6842, 0.0645], ["Se", 0.373, 0.3525, 0.9993], ["Se", 0.3741, 0.3535, 0.1318], ["Mo", 0.8741, 0.02, 0.0634], ["Se", 0.5386, 0.6831, 0.9984], ["Se", 0.5411, 0.6853, 0.131], ["Mo", 0.7073, 0.1856, 0.0631], ["Se", 0.3728, 0.8516, 0.999], ["Se", 0.3741, 0.8494, 0.1319], ["Mo", 0.8729, 0.5182, 0.0642], ["Se", 0.5391, 0.1849, 0.9987], ["Se", 0.5438, 0.1876, 0.1305], ["Mo", 0.0404, 0.8519, 0.0644], ["Se", 0.7057, 0.5175, 0.9984], ["Se", 0.7073, 0.5187, 0.1307], ["Mo", 0.0419, 0.3518, 0.064], ["Se", 0.7057, 0.0175, 0.9974], ["Se", 0.705, 0.0175, 0.1284], ["O", 0.0929, 0.3615, 0.2612], ["O", 0.8772, 0.0371, 0.8773], ["N", 0.498, 0.1366, 0.2663], ["Hf", 0.1491, 0.0267, 0.5289], ["Pr", 0.4987, 0.2291, 0.6019], ["Pr", 0.16, 0.9824, 0.6704], ["N", 0.7369, 0.3859, 0.3963], ["O", 0.0092, 0.3928, 0.7293], ["Hf", 0.3345, 0.8544, 0.6054], ["Hf", 0.5863, 0.6306, 0.2757], ["Pr", 0.9636, 0.6084, 0.8211], ["O", 0.8373, 0.5108, 0.75], ["O", 0.3101, 0.0502, 0.7635], ["Hf", 0.2913, 0.4008, 0.2761], ["Hf", 0.2262, 0.3615, 0.5699], ["Hf", 0.8569, 0.8544, 0.864], ["O", 0.4072, 0.8858, 0.3372], ["N", 0.7524, 0.1393, 0.331], ["O", 0.1629, 0.2877, 0.7533], ["O", 0.3161, 0.1011, 0.4747], ["O", 0.3517, 0.215, 0.6792], ["O", 0.4518, 0.3634, 0.4139], ["O", 0.1973, 0.321, 0.455], ["Pr", 0.7444, 0.5826, 0.6742], ["O", 0.1803, 0.6781, 0.2734], ["N", 0.5326, 0.8811, 0.7437], ["Hf", 0.8361, 0.283, 0.3937], ["O", 0.1519, 0.8202, 0.8302], ["N", 0.1889, 0.3747, 0.6479], ["Hf", 0.3558, 0.405, 0.6969], ["N", 0.0528, 0.9224, 0.8995], ["Pr", 0.9627, 0.638, 0.4089], ["N", 0.3322, 0.5452, 0.3374], ["O", 0.0871, 0.3978, 0.5301], ["Hf", 0.813, 0.3532, 0.7052], ["O", 0.1362, 0.8316, 0.3666], ["Pr", 0.1516, 0.5813, 0.6679], ["O", 0.5166, 0.028, 0.6386], ["Hf", 0.0027, 0.2078, 0.4858], ["N", 0.9705, 0.9354, 0.7956], ["O", 0.1547, 0.7016, 0.461], ["Pr", 0.6193, 0.3718, 0.4739], ["O", 0.5753, 0.7981, 0.3074], ["O", 0.3645, 0.5638, 0.5488], ["N", 0.0938, 0.1584, 0.5547], ["O", 0.8468, 0.7596, 0.4453], ["O", 0.332, 0.1144, 0.3636], ["O", 0.9272, 0.8094, 0.686], ["N", 0.6326, 0.3363, 0.6749], ["Hf", 0.5204, 0.7244, 0.6972], ["Hf", 0.1591, 0.9999, 0.8217], ["Pr", 0.6389, 0.043, 0.5042], ["O", 0.3303, 0.5199, 0.8504], ["O", 0.9143, 0.4857, 0.6453], ["Pr", 0.9803, 0.1344, 0.3107], ["Pr", 0.7223, 0.1904, 0.2431], ["Hf", 0.4947, 0.2341, 0.7332], ["Pr", 0.5429, 0.6274, 0.4153], ["O", 0.7091, 0.5344, 0.5801], ["N", 0.9818, 0.8615, 0.5548], ["O", 0.8597, 0.5522, 0.4943], ["Hf", 0.8786, 0.9404, 0.4203], ["Pr", 0.5531, 0.3252, 0.335], ["O", 0.4756, 0.4198, 0.271], ["O", 0.0715, 0.0509, 0.4545], ["O", 0.9376, 0.1531, 0.4067], ["Hf", 0.6443, 0.036, 0.696], ["Hf", 0.0376, 0.487, 0.2878], ["N", 0.1713, 0.6713, 0.5804], ["O", 0.8333, 0.0275, 0.5053], ["O", 0.157, 0.6203, 0.7746], ["O", 0.0003, 0.0568, 0.6725], ["O", 0.3984, 0.7403, 0.6444], ["O", 0.4892, 0.388, 0.7625], ["O", 0.6488, 0.7853, 0.8664], ["O", 0.2032, 0.2859, 0.3523], ["O", 0.6938, 0.7588, 0.562], ["O", 0.6485, 0.183, 0.7463], ["O", 0.1725, 0.1676, 0.8486], ["Pr", 0.904, 0.4337, 0.5556], ["Pr", 0.3217, 0.8442, 0.7661], ["Hf", 0.1877, 0.4655, 0.7884], ["O", 0.7941, 0.6579, 0.8499], ["O", 0.9217, 0.9348, 0.3478], ["O", 0.2763, 0.008, 0.589], ["O", 0.7131, 0.9057, 0.6686], ["Hf", 0.536, 0.5655, 0.5717], ["Hf", 0.6057, 0.9598, 0.3592], ["O", 0.8339, 0.2, 0.6617], ["Hf", 0.0179, 0.2354, 0.6942], ["Hf", 0.2597, 0.6534, 0.514], ["N", 0.3731, 0.5637, 0.7432], ["N", 0.5158, 0.5513, 0.6541], ["Pr", 0.3118, 0.9158, 0.425], ["Hf", 0.0021, 0.1606, 0.824], ["O", 0.2312, 0.8256, 0.6802], ["Pr", 0.2634, 0.9667, 0.295], ["N", 0.0235, 0.4464, 0.3691], ["O", 0.8575, 0.2678, 0.4748], ["O", 0.4032, 0.3541, 0.5634], ["O", 0.6401, 0.5875, 0.3432], ["Hf", 0.1985, 0.4478, 0.3962], ["Pr", 0.5523, 0.5834, 0.8134], ["Hf", 0.3665, 0.7036, 0.2919], ["O", 0.1929, 0.1695, 0.2593], ["O", 0.8539, 0.4146, 0.2642], ["O", 0.5615, 0.0437, 0.4226], ["Hf", 0.8528, 0.9061, 0.7266], ["O", 0.655, 0.24, 0.5394], ["O", 0.0422, 0.3478, 0.8401], ["O", 0.3268, 0.602, 0.4416], ["O", 0.6077, 0.566, 0.4911], ["O", 0.6726, 0.8759, 0.4142], ["N", 0.3958, 0.5908, 0.2378], ["O", 0.8411, 0.0643, 0.233], ["O", 0.7461, 0.7081, 0.229], ["Hf", 0.8163, 0.6953, 0.5233], ["Pr", 0.8665, 0.9661, 0.592], ["Hf", 0.2672, 0.2023, 0.4166], ["O", 0.6847, 0.7212, 0.7429], ["O", 0.4072, 0.8537, 0.5262], ["O", 0.8822, 0.0984, 0.7546], ["H", 0.8292, 0.7124, 0.2388], ["H", 0.8001, 0.9686, 0.2266], ["H", 0.4709, 0.1805, 0.2365], ["H", 0.1753, 0.1513, 0.2218], ["H", 0.0797, 0.8611, 0.9181], ["H", 0.0767, 0.0036, 0.9227], ["H", 0.6306, 0.8586, 0.8678], ["H", 0.2914, 0.4765, 0.8837]]}, "definitions": "The barrier for holes is the channel's valence edge less the insulator's, and that for electrons is the insulator's conduction edge less the channel's. By our own rule, the glass's valence edge passes over one filled level for every 20 anions, which in oxides usually puts it 0.2 to 0.7 eV under the highest, and with nitrogen can put it further. Its conduction edge passes over up to as many empty levels that are spread over fewer than ten atoms.", "run_times": ["r²SCAN and HSE06 on the channel in our DFT code, 2 runs (3 to 12 atoms): 10 to 58 s each on 16 vCPUs (AMD EPYC).", "melt, quench and vibrations of the glass with PET-MAD, 6 runs (100 atoms): 880 to 1,924 s each on 4 vCPUs (AMD EPYC, Intel Xeon).", "r²SCAN relaxation of the glass in our DFT code, 6 runs (100 atoms): 159 to 1,098 s each on 16 vCPUs (AMD EPYC).", "levels of the glass in our DFT code, once with HSE06 and twice with dielectric-dependent PBE0, 6 runs (100 atoms): 478 to 856 s each on 16 vCPUs (AMD EPYC, Intel Xeon).", "melt and quench of the film with PET-MAD, 16 runs (130 atoms): 857 to 2,210 s each on 4 vCPUs (AMD EPYC, Intel Xeon).", "relaxation of the sheet on the film with PET-MAD and D3, 16 runs (166 atoms): 291 to 896 s each on 4 vCPUs (AMD EPYC, Intel Xeon).", "r²SCAN+rVV10 relaxation of the stack in our DFT code, 16 runs (166 atoms): 149 to 264 s each on 16 vCPUs (AMD EPYC, Intel Xeon)."]}